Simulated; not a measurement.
{"formula": "Zr2RhGe2", "space_group": "C2/m", "property": "optical response and colour of a metal", "method": {"name": "r²SCAN", "program": "dft", "known_error": "In our tests on 21 metals, its reflectance near 633 nm missed the measured one by 4 percentage points in the median, but by 19 to 28 in copper, TiN and AuAl₂, and in an earlier test by 38 in VN."}, "notes": ["The spectrum is that of independent particles, without local fields or spin–orbit coupling. The free electrons' damping isn't calculated, but taken as 0.1 eV. The transitions between bands are smeared by 0.1 eV, and their lifetimes, which would smooth peaks and dips, are left out.", "A reflectance is a flat surface's at normal incidence, and the colour is that of its mirror reflection in daylight. They and ε are means over polarisations. The film is free-standing and has that mean ε, and the sunlight is AM1.5G. The sphere is far smaller than the wavelength, and a value for a range is a mean over photon energy.", "The lowest plasmon is taken as the first energy at which ε₁ rises through zero with an ε₂ under 2, or under 5 if that zero is sharp. The strongest peak of energy loss can lie far higher. Over 8 eV ε₁ often grazes zero, so the plasmon can be many eV wide, and another zero could have counted. Its energy hasn't been tested against measurement."], "values": {"unscreened_plasma_energy_of_free_electrons_eV": 2.9, "least_unscreened_plasma_energy_over_polarisations_eV": 2.58, "polarisation_of_plasmon_and_onset": "in the direction in which the crystal conducts best", "lowest_plasmon_eV": 18.33, "interband_onset_eV": null, "reflectance_percent": {"450 nm": 46, "550 nm": 51, "633 nm": 53, "650 nm": 53}, "permittivity_at_633_nm": {"ε1": 5.4, "ε2": 23}, "interband_ε2": {"0.5 eV": 44, "0.75 eV": 29, "1 eV": 25, "1.25 eV": 24, "1.5 eV": 22, "2 eV": 23, "3 eV": 14, "5 eV": 11}, "colour_CIELAB": {"L*": 77, "a*": 0, "b*": 5, "C*": 5}, "sunlight_absorbed_by_an_opaque_piece_percent": 48, "daylight_through_a_10_nm_film_percent": 23, "width_of_hyperbolic_range_eV": 0.0, "absorption_of_a_small_sphere_in_water_um2_per_um3": {"400 to 700 nm": 13, "700 to 1350 nm": 4.8}, "mean_interband_ε2_from_800_to_2500_nm": 27}, "structure": {"cell": {"a": 10.248, "b": 4.044, "c": 9.667, "beta": 117.75}, "sites": [["Zr", "4i", 0.0039, 0, 0.1778], ["Zr", "4i", 0.1839, 0, 0.6033], ["Rh", "4i", 0.2822, 0, 0.1382], ["Ge", "4i", 0.3625, 0, 0.9288], ["Ge", "4i", 0.472, 0, 0.6188]], "relaxed_in": "r²SCAN", "starting_structure": "a calculated one, made by putting other elements into a structure from the Materials Project or the Crystallography Open Database and relaxing it with the learned potential PET-OMat"}, "ground_state": {"method": "r²SCAN", "program": "dft", "energy_above_hull_meV_per_atom": 33, "magnetic_order": "none"}, "notes_on_the_results": {"notes": ["The free electrons' plasma energy is 2.90 eV (3.4 at 6° from a, 2.7 along b and 2.6 nearly perpendicular to the ab plane). The plasmon is given for light polarised in the direction in which the crystal conducts best. That polarisation's ε₁ first rises through zero at 0.81 eV, but with an ε₂ of 28 that is too damped to count as a plasmon. The lowest zero that is sharp, or has little loss, is the plasmon at 18.33 eV.", "For light polarised in the direction in which the crystal conducts best, the ε₂ of the transitions between bands is already over 1 at 0.3 eV, the lowest energy that is looked at, so no onset is given. A clear window, in which it stays under 1 just above the plasmon, is looked for only where the plasmon lies under 5 eV.", "At 633 nm, depending on the polarisation, the reflectance runs from 50 to 56%, a contrast of 6 points.", "The absorption of a small sphere of it in water has no strong, clear peak between 0.5 and 5 eV, but rises to 42 μm² per μm³ by 5 eV. The sphere's plasmon needs ε₁ near −3.5 and a small ε₂.", "From 5.59 eV to 5.97 eV, ε₁ is negative for one polarisation and positive for another, and that is the widest of several such stretches. But to count as hyperbolic it has to be larger in size than ε₂ in both, and no such range is 0.05 eV wide. Within that stretch it comes nearest at 5.72 eV, where ε is −1.6 + 11i at 41° from a and 0.36 + 9.1i at 13° from c."]}, "run_times": {"this_property": ["r²SCAN single point with independent-particle optics (10 atoms, 450 k-points, 154 bands, k·p interpolation between the k-points): 68 s on 16 vCPUs (AMD EPYC)."]}}